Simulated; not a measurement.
{"formula": "C14H30CoN2O16", "space_group": "P-1", "property": "surface energy and band edges", "of": {"face": "(0 1 -1)", "terminations": ["O, with H at 0.38 Å and 3 H at 0.75 Å beneath it as cut", "HO2, with H2O at 0.21 Å beneath it as cut"]}, "method": {"name": "r²SCAN+U+rVV10 (U = 2.3 eV on Co) on a slab", "program": "dft"}, "notes": ["The cut breaks 1.4 Co–O (2.11 Å) and 1.4 H–O (0.98 Å) bonds per nm², besides 5.6 H···O (1.68 to 1.92 Å) hydrogen bonds, for the two new faces together.", "The slab's two sides differ, so its energy and stress are their means, and any pair of numbers is in the order of the terminations.", "With a U, the d or f electrons at a face may have several states, and no other was sought.", "The slab is bare and stoichiometric. A learned potential (PET-OMat) chose its cut.", "The remaining notes are on the crystal's structure and ground state.", "In our tests on oxides, the gap in r²SCAN with a U missed measured ones by 0.5 eV on average, and was about as often too wide as too narrow.", "r²SCAN+U+rVV10 can choose the wrong magnetic order, or give one to a crystal that really has none."], "caution": "Some of these results are doubtful; see the notes after them.", "values": {"mean_surface_energy_J_per_m2": null, "ionisation_energy_eV": null, "electron_affinity_eV": null}, "structure": {"cell": {"a": 6.631, "b": 8.567, "c": 9.851, "alpha": 103.53, "beta": 100.2, "gamma": 105.62}, "sites": [["N", "2i", 0.1739, 0.0521, 0.6289], ["H", "2i", -0.0082, 0.1915, 0.7241], ["H", "2i", -0.0126, 0.4636, 0.8991], ["H", "2i", 0.0806, 0.251, 0.5796], ["H", "2i", 0.1266, 0.9638, 0.6829], ["H", "2i", 0.2054, 0.2801, 0.9508], ["H", "2i", 0.2899, 0.8525, 0.0027], ["H", "2i", 0.219, 0.5483, 0.8875], ["H", "2i", 0.2714, 0.0786, 0.4425], ["H", "2i", 0.3148, 0.9056, 0.4978], ["H", "2i", 0.3524, 0.9946, 0.1574], ["H", "2i", 0.3299, 0.7651, 0.1964], ["H", "2i", 0.3264, 0.1384, 0.6897], ["H", "2i", 0.382, 0.5701, 0.4906], ["H", "2i", 0.3661, 0.6122, 0.2497], ["H", "2i", 0.3779, 0.2117, 0.0218], ["Co", "1a", 0, 0, 0], ["C", "2i", 0.0125, 0.1429, 0.6172], ["C", "2i", 0.055, 0.4152, 0.3795], ["C", "2i", 0.1249, 0.3201, 0.2576], ["C", "2i", 0.1627, 0.6235, 0.6162], ["C", "2i", 0.2008, 0.9745, 0.4839], ["C", "2i", 0.2141, 0.5396, 0.4949], ["C", "2i", 0.3452, 0.7503, 0.7392], ["O", "2i", 0.0228, 0.161, 0.2067], ["O", "2i", 0.1293, 0.451, 0.9108], ["O", "2i", 0.2318, 0.8976, 0.0828], ["O", "2i", 0.2408, 0.1752, 0.9472], ["O", "2i", 0.2772, 0.4002, 0.2171], ["O", "2i", 0.3599, 0.7311, 0.864], ["O", "2i", 0.4127, 0.7373, 0.2735], ["O", "2i", 0.4742, 0.8654, 0.7093]], "relaxed_in": "r²SCAN+U+rVV10 (U = 2.3 eV on Co)", "starting_structure": "a measured one from the Crystallography Open Database", "slab": {"atoms": 189, "thickness_A": 21.4, "surface_cell": {"a": 6.63, "b": 11.01, "gamma": 103.6}}}, "ground_state": {"method": "r²SCAN+U+rVV10", "program": "dft", "energy_above_hull_meV_per_atom": 98, "magnetic_order": "ferromagnetic", "kind_of_order_is_decided_in_this_method": false}, "notes_on_the_results": {"notes": ["Those differ slightly, which adds to the error of any difference between the runs, and can by itself fail a check.", "As cut, the slab has an electric field inside, from a polar cut or from charge that passes between its sides, and it wasn't relaxed. Another termination of this face needn't have one. Such a field tilts a slab's levels, and makes its energy depend on its thickness. So its figures are unreliable, and none is given as a value.", "The remaining notes are on the crystal's structure and ground state.", "Its volume ends 5% smaller and its cell's b ends 6% shorter than in the measured structure from which it began. The calculation leaves out thermal and zero-point expansion.", "The lowest calculated mixture of competing phases rests on the fitted energy of Co, with which that metal's compounds are usually off by 0.1 eV for each of its atoms, and seldom by over 0.3. Alloys and other metal-rich compounds of Co are left out in r²SCAN+U+rVV10, and one of them might lower the mixture.", "The magnetic order is undecided, since the lowest states are too close to rank with confidence."], "on_the_method": {"known_error": "None applies, since it gives no value."}}, "run_times": {"this_property": ["The learned potential PET-OMat, first guess at the structure, which DFT may not use (63 atoms): 27 s on 4 vCPUs (AMD EPYC).", "The learned potential PET-OMat, screening and relaxations of candidate slabs, 8 runs: from 10 s (at most 96 atoms) to 43 min (at most 200 atoms, 12 faces) on 16 vCPUs (AMD EPYC), summing to 84 min.", "r²SCAN+U+rVV10 relaxation in a fixed cell, 3 runs (spin-polarised): from 2.0 min (126 atoms, 4 k-points, cell with vacuum, 8 steps) to 3.5 min (63 atoms, 36 k-points, 11 steps) on 16 vCPUs, summing to 8.2 min.", "r²SCAN+U+rVV10 single point, 17 runs (spin-polarised): from 20 s (63 atoms, 24 k-points) to 33 min (189 atoms, 35 k-points, cell with vacuum) on 16 vCPUs, summing to 2.0 h.", "r²SCAN+U+rVV10 single point, 3 runs (spin-polarised, cell with vacuum): from 20 min (189 atoms, 45 k-points) to 51 min (315 atoms, 25 k-points) on 32 vCPUs, summing to 1.9 h.", "r²SCAN+U+rVV10 single point with band energies, 3 runs (spin-polarised): from 15 s (63 atoms, 12 k-points, bands at 1 k-point) to 5.2 min (189 atoms, 9 k-points, bands at 17 k-points, cell with vacuum) on 16 vCPUs, summing to 5.7 min.", "HSE06 single point with band energies (63 atoms, 12 k-points, bands at 4 k-points, spin-polarised): 80 s on 16 vCPUs (AMD EPYC).", "HSE06 single point (126 atoms, 4 k-points, spin-polarised, cell with vacuum): 5.1 min on 16 vCPUs (AMD EPYC).", "r²SCAN+U+rVV10 single point, with its SCF unconverged (189 atoms, 6 k-points, spin-polarised, cell with vacuum): 42 min on 16 vCPUs (AMD EPYC).", "r²SCAN+U+rVV10 single point, with its SCF unconverged, 2 runs (189 atoms, 35 k-points, spin-polarised, cell with vacuum): 1.9 to 2.5 h each on 32 vCPUs (Intel Xeon).", "r²SCAN+U+rVV10 single point (189 atoms, 6 k-points, spin-polarised, cell with vacuum): 37 min on 32 vCPUs (AMD EPYC).", "r²SCAN+U+rVV10 single point, out of memory (189 atoms, 35 k-points, spin-polarised, cell with vacuum): 25 s on 32 vCPUs (AMD EPYC).", "Together these used 294 vCPU-hours.", "These runs were for 7 cuts of its faces together."]}}